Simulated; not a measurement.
{"formula": "PaNiRh2", "space_group": "P4/mmm", "property": "orbital make-up of the electronic states", "method": {"name": "r²SCAN, with Löwdin's projections of the states", "program": "our DFT code", "known_error": "In our tests on 61 crystals, our DFT code and VASP agreed within 0.05 eV on a centre and 1 point on a share nine times in ten, but another choice of orbitals often changes a share by 10 to 60% of itself, and typically moves a centre by 0.1 eV, or by 0.3 for an early metal's d and 0.7 for a metal's p."}, "notes": ["Our DFT code projects the states on free atoms' orbitals, made orthogonal by Löwdin's method, and our own script averages over energy, so counts and shares are approximate.", "A shell's centre is the mean energy of the middle 80% of its filled states, over all its element's atoms, and its marks are the means around their 10% and 90% points. Its count includes its share of the bonds, so a formally empty shell has one too.", "Energies are from the Fermi level, and states are counted down to −12 eV, or −17 for Pa 6d. A shell may have gaps between its marks, so its centre is a mean and needn't be a level. Weight in a distant band can pull a mark far out, and the centre too.", "In reality the 5f states of Pa are much changed by spin–orbit coupling and by correlation, which are left out, so their figures are only a rough guide.", "Densities of states are of both spins, and are converged to about 5%, except beside narrow peaks and in dips. Those at the Fermi level are averaged over about 0.1 eV, so beside a steep edge they take in its tail.", "The rest of the states lies in shells that aren't named, such as most elements' outer s, or in no orbital, as between the atoms. Most metals' empty p shells aren't projected on, so their neighbours' counts and shares take in part of that weight.", "The d shell of Pa is wide enough to take in part of the neighbours' states, so its weight in the filled states and at the Fermi level can be too high.", "The remaining notes are on the crystal's structure and ground state.", "Few compounds of Pa have been made, so a missing competing phase is likelier than usual.", "DFT can miss strong correlation in the 5f bands of protactinium, so the real states at the Fermi level may be quite different."], "caution": "The crystal's structure or ground state is in some doubt; see the notes after the results.", "values": {"filled_shells": {"Pa 6d": {"electrons_per_atom": 3.3, "centre_eV": -3.43, "lower_mark_eV": -5.1, "upper_mark_eV": -1.1}, "Pa 5f": {"electrons_per_atom": 1.7, "centre_eV": -2.19, "lower_mark_eV": -4.0, "upper_mark_eV": -0.7}, "Ni 3d": {"electrons_per_atom": 8.8, "centre_eV": -1.69, "lower_mark_eV": -3.4, "upper_mark_eV": -0.6}, "Rh 4d": {"electrons_per_atom": 8.2, "centre_eV": -2.88, "lower_mark_eV": -4.6, "upper_mark_eV": -1.0}}, "states_at_the_fermi_level_per_eV_per_atom": 0.7, "mean_states_per_eV_per_atom_in_ranges_from_the_fermi_level": {"−1.5 to 0 eV": 1.3, "−0.3 to 0 eV": 0.79, "0 to 0.3 eV": 0.48, "0 to 1.5 eV": 0.64}, "shares_at_the_fermi_level_percent": {"Rh 4d": 42, "Ni 3d": 37, "Pa 5f": 7, "Pa 6d": 6, "the rest": 7}, "states_at_the_fermi_level_per_eV_per_atom_of_its_element": {"Pa 6d": 0.17, "Pa 5f": 0.2, "Ni 3d": 1.05, "Rh 4d": 0.6}}, "structure": {"cell": {"a": 4.013, "c": 3.879}, "sites": [["Pa", "1a", 0, 0, 0], ["Ni", "1c", 0.5, 0.5, 0], ["Rh", "2e", 0, 0.5, 0.5]], "relaxed_in": "r²SCAN", "starting_structure": "a calculated one from the Open Quantum Materials Database"}, "ground_state": {"method": "r²SCAN", "program": "our DFT code", "energy_above_hull_meV_per_atom": 0, "magnetic_order": "ferromagnetic"}, "notes_on_the_results": {"notes": ["Within 1.5 eV of the Fermi level the density of states, per eV and atom and averaged over about 0.1 eV, is highest (3.60) at the upper end of that range. Within 1.5 eV of the Fermi level it is lowest (0.12) at +0.75 eV.", "The remaining notes are on the crystal's structure and ground state.", "DFT often gives a metal weak moments that the real one lacks, so this one's may not be real."]}, "run_times": {"this_property": ["Our DFT code, r²SCAN single point with density of states (4 atoms, 9×9×9 k-mesh, 4,352-point k-mesh for the density of states, spin-polarised): 2.0 min on 4 vCPUs (Intel Xeon)."]}}